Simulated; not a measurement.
{"formula": "CaSnO3", "space_group": "C2/c", "property": "Bader charges", "method": {"name": "r²SCAN, with Bader's analysis of the density", "program": "our DFT code", "known_error": "In our tests on over 100 crystals, our DFT code's and VASP's mean charges of an element differed by 0.01 e in the median, and by about 0.3 e at most, in perchlorates, where our DFT code's match a calculation with all the electrons."}, "notes": ["A Bader charge is not an oxidation state: in a salt it's usually smaller, and in an alloy it also counts how the atoms share the space.", "Our own script averages the atoms' charges, and gives any maximum of the density on a bond between two like atoms of a non-metal or metalloid to those atoms.", "The values leave out spin–orbit coupling.", "The remaining notes are on the crystal's structure and ground state.", "The gap in r²SCAN is typically 20 to 30% too narrow, by our tests."], "values": {"mean_charges_e": {"Ca": 1.61, "Sn": 2.59, "O": -1.4}, "mean_basin_volumes_Å3": {"Ca": 12.0, "Sn": 9.6, "O": 13.7}}, "structure": {"cell": {"a": 9.719, "b": 5.644, "c": 9.68, "beta": 109.43}, "sites": [["Ca", "8f", 0.1362, 0.2247, 0.6353], ["Sn", "4c", 0.25, 0.25, 0], ["Sn", "4e", 0, 0.2599, 0.25], ["O", "8f", 0.0708, 0.2406, 0.0707], ["O", "8f", 0.1523, 0.4841, 0.8368], ["O", "8f", 0.1596, 0.0164, 0.3521]], "relaxed_in": "r²SCAN", "starting_structure": "a calculated one from the Alexandria database"}, "ground_state": {"method": "r²SCAN", "program": "our DFT code", "energy_above_hull_meV_per_atom": 30, "magnetic_order": "none"}, "notes_on_the_results": {"notes": ["The remaining notes are on the crystal's structure and ground state.", "The crystal lies 30 meV per atom above another structure of this formula, a measured one (COD 9015404) in space group Pnma."]}, "run_times": {"this_property": ["Our DFT code, r²SCAN single point with Bader charges (20 atoms, 192 k-points): 12 s on 16 vCPUs (AMD EPYC)."]}}